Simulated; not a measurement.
{"formula": "Zn5SeS4", "space_group": "P3m1", "property": "refractive index and optical absorption", "method": {"name": "r²SCAN by independent particles, moved to HSE06's gap, without excitons, local fields, phonons or spin–orbit coupling", "program": "dft", "known_error": "In our tests on 54 crystals with direct gaps over 1.2 eV, it missed the refractive index measured below the gap by 3% on average, while Abbe numbers were about a quarter too high, and absorption near the edge was often only half the measured."}, "notes": ["The onsets share the error of HSE06's gap. In our tests on 150 semiconductors to which it gave 1 to 4 eV, HSE06 missed the measured gap by 0.3 eV on average, and was up to about 1 eV too narrow in ionic ones.", "The remaining notes are on the crystal's structure and ground state.", "The gap in r²SCAN is typically 20 to 30% too narrow, by our tests."], "caution": "Some of these results are doubtful; see the notes after them.", "structure": {"cell": {"a": 3.845, "c": 31.56}, "sites": [["Zn", "1a", 0, 0, 0], ["Zn", "1a", 0, 0, 0.1965], ["Zn", "1a", 0, 0, 0.3933], ["Zn", "1a", 0, 0, 0.59], ["Zn", "1a", 0, 0, 0.7951], ["Zn", "1b", "1/3", "2/3", 0.0982], ["Zn", "1b", "1/3", "2/3", 0.2949], ["Zn", "1b", "1/3", "2/3", 0.4916], ["Zn", "1b", "1/3", "2/3", 0.688], ["Zn", "1b", "1/3", "2/3", 0.8929], ["Se", "1a", 0, 0, 0.7173], ["Se", "1a", 0, 0, 0.9222], ["S", "1a", 0, 0, 0.1224], ["S", "1a", 0, 0, 0.3191], ["S", "1a", 0, 0, 0.5158], ["S", "1b", "1/3", "2/3", 0.024], ["S", "1b", "1/3", "2/3", 0.2208], ["S", "1b", "1/3", "2/3", 0.4175], ["S", "1b", "1/3", "2/3", 0.6142], ["S", "1b", "1/3", "2/3", 0.8191]], "relaxed_in": "r²SCAN", "starting_structure": "a calculated one from the Alexandria database"}, "values": {"refractive_index_at_long_wavelengths": 2.32, "electronic_permittivity": 5.39, "refractive_index_at_589_nm": 2.42, "refractive_index_at_589_nm_by_polarisation": {"across c": 2.42, "along c": 2.44}, "birefringence_at_long_wavelengths": 0.02, "birefringence_at_589_nm": 0.021, "abbe_number": null, "onset_of_direct_absorption_at_1_per_μm_eV": 3.1, "onset_above_band_gap_eV": 0.36, "onset_of_direct_absorption_at_10_per_μm_eV": 4.49, "direct_absorption_at_589_nm_per_μm": 0, "efficiency_of_an_ideal_solar_cell_0.5_μm_thick_by_direct_absorption_percent": 5.0}, "ground_state": {"method": "r²SCAN", "program": "dft", "energy_above_hull_meV_per_atom": 11, "magnetic_order": "none"}, "notes_on_the_results": {"notes": ["Every transition is moved up by 0.58 eV, which makes the least direct gap 2.74 eV, as in HSE06. That is also its band gap.", "The transition across r²SCAN's least direct gap, at Γ, is allowed: its Kane energy 2|p|²/m is 2.28 eV, as a mean over polarisations (3.4 across c and 0.00 along c). That is summed over the 2 transitions within about 0.03 eV of the lowest.", "Direct absorption that is under 1 per μm, but can still matter in a thick piece, begins at the least direct gap of 2.74 eV.", "Some polarisation reaches 1 per μm at 2.86 eV, and at 3.25 eV all of them do, a spread of 0.39 eV. By axis, it is first reached at 2.86 eV across c and 3.25 eV along c.", "Up to 10 eV, the mean ε₂, smoothed, has peaks of 10 at 6.8 eV and 10 at 7.9 eV.", "The mean index rises by 0.0847 from 656 to 486 nm, for an Abbe number of 16.8, which doesn't count, since the crystal absorbs at or near those wavelengths.", "Sunlight (AM1.5G) offers 3.6 mA/cm² above the band gap of 2.74 eV, of which a film 500 nm thick on a mirror, with no reflection at its front, absorbs 2.2. With only the radiative loss of a perfect absorber with that gap, a film's efficiency would be 5.0%.", "Spin–orbit coupling, which is left out, narrows the least direct gap by 0.13 eV, and may move the onsets by as much.", "The remaining notes are on the crystal's structure and ground state.", "Another structure of this formula, one from the Materials Project in space group I-4m2, lies 5 meV per atom below the crystal."]}, "run_times": {"this_property": ["HSE06 single point with band energies (20 atoms, 36 k-points, bands at 1 k-point): 44 s on 16 vCPUs (AMD EPYC).", "r²SCAN single point with independent-particle optics, 2 runs (20 atoms, 64 k-points): 32 s (1 k-point for the optics, 33 empty bands) and 29 min (78 empty bands) on 4 vCPUs.", "Together these used 2.2 vCPU-hours."]}}